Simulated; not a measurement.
{"formula": "Hf3O3N2", "space_group": "Cmcm", "property": "point defect", "of": {"defect": "Hf vacancy", "site": ["Hf", "4c", 0, 0.1918, 0.25]}, "method": {"name": "HSE06 supercell at one k-point, with the atoms held where r²SCAN left them after a search in PBEsol, and corrected for its size", "program": "VASP 6.6.1, with our DFT code for the band gap and the permittivities, and pydefect 0.10.1 for the correction"}, "notes": ["VASP then ran HSE06 on seven of the defect's structures and on the perfect cell, with the atoms held. Those are the states that were stable in r²SCAN or might become so, and the hybrid hasn't tested any other charge. The valence-band top is the perfect cell's highest level, moved by r²SCAN's step from its k-point to the true top, and the gap of 4.6 eV is HSE06's by our DFT code. These values leave out spin–orbit coupling, which hardly changes the ground state's gap.", "At a charge of −2 or above, the vacancy's holes can bond the anions around it in many ways. So further starting structures brought those anions together, or moved one towards the empty site. The most promising new structures, if any, were also relaxed in r²SCAN, and count where it finds them clearly lower. A still lower one isn't ruled out.", "Only the nearest neighbours are listed, so longer bonds may be left out.", "The remaining notes are on the crystal's structure and ground state.", "The gap in r²SCAN is typically 20 to 30% too narrow, by our tests."], "caution": "Some of these results are doubtful; see the notes after them.", "structure": {"cell": {"a": 4.031, "b": 10.51, "c": 10.535}, "sites": [["Hf", "4c", 0, 0.1918, 0.25], ["Hf", "8f", 0, 0.1438, 0.5571], ["O", "4c", 0, 0.7519, 0.25], ["O", "8f", 0, 0.0436, 0.116], ["N", "8f", 0, 0.3008, 0.0789]], "relaxed_in": "r²SCAN", "starting_structure": "a calculated one from the Materials Project"}, "values": {"host_band_gap_eV": 4.58, "stable_charges": [2, 1, 0, -4], "transition_levels": [{"charges": "+2/+1", "above_valence_band_eV": 1.59, "below_conduction_band_eV": 2.99}, {"charges": "+1/0", "above_valence_band_eV": 1.9, "below_conduction_band_eV": 2.68}, {"charges": "0/-4", "above_valence_band_eV": 2.32, "below_conduction_band_eV": 2.25}]}, "ground_state": {"method": "r²SCAN", "program": "our DFT code", "energy_above_hull_meV_per_atom": 25, "magnetic_order": "none"}, "notes_on_the_results": {"notes": ["Charges from +2 to −4 were calculated, in a supercell of 80 atoms whose images lie 10.5 Å apart. There, at one mean-value k-point, away from Γ, VASP relaxed 58 defect structures with PBEsol, and then, with r²SCAN, the best at each charge that the defect held. A relaxation stops, often at its first step in the second functional, once it is predicted to gain under 4 meV more in the first or 8 meV in the second, and that gain is counted. One that runs out of steps may have up to 50 meV left. The size correction (after Kumagai and Oba) uses a static permittivity of 12 to 22 by axis. Of two sites it is on the one that is lowest at a charge of −4, by 0.37 eV in PBEsol. Its other charges were started only there, and on another site its levels may differ.", "As the Fermi level rises through the gap, the defect's charge goes from +2 to +1, then 0, then −4. (+2/+1) lies 1.59 eV above the valence-band top and 2.99 eV below the conduction-band bottom. (+1/0) lies 1.90 eV above the valence-band top and 2.68 eV below the conduction-band bottom. (0/−4) lies 2.32 eV above the valence-band top and 2.25 eV below the conduction-band bottom. It takes more than one electron at once (negative U), and there the charge −1 lies 0.32 eV higher, −2 lies 1.24 eV higher and −3 lies 0.55 eV higher.", "Counting from the valence-band top, the study from r²SCAN's energies, in the same gap, has (+2/+1) at 1.50 eV; (+1/0) at 1.87 eV; (0/−4) at 2.17 eV.", "At a charge of −4, its 4 nearest O (at first 2.11 Å away) move about 0.2 Å outwards, and its 2 nearest N (at first 2.14 Å away) move about 0.25 Å outwards. At a charge of 0, one N atom nearby moves 3.1 Å, into the empty site, and then has 1 N at 1.24 Å. At a charge of +1, with one unpaired electron and 73% of the atoms' spin on two N, one N atom nearby moves 2.9 Å, into the empty site, and then has 1 N at 1.19 Å. At a charge of +2, one N atom nearby moves 2.8 Å, and then has 1 N at 1.12 Å.", "At a charge of +2, HSE06 leaves a force of 1.9 eV/Å, net of any in the perfect cell, on an atom, so that state might gain up to some tenths of an eV by relaxing.", "HSE06 often makes so wide a gap too narrow, by a few tenths of an eV or, in the widest, by over 2 eV, so levels may lie further from one edge or both than is given, and one just inside the true gap may be missed.", "The remaining notes are on the crystal's structure and ground state.", "The crystal lies 25 meV per atom above another structure of this formula, one from our own calculations in space group Cmc2_1."], "on_the_method": {"known_error": "This sort of defect wasn't checked systematically, but donors' levels deeper than 0.1 eV were 0.3 eV from measured ones on average, and anion vacancies' 0.5 eV."}}, "run_times": {"this_property": ["Our DFT code, r²SCAN single point (16 atoms, 48 k-points): 7 s on 4 vCPUs (Intel Xeon).", "Our DFT code, HSE06 single point with band energies (16 atoms, 24 k-points, bands at 3 k-points): 56 s on 16 vCPUs (Intel Xeon).", "Our DFT code, r²SCAN single point with band energies (16 atoms, 96 k-points, bands at 4 k-points): 12 s on 4 vCPUs (Intel Xeon 6975P-C).", "Our DFT code, r²SCAN DFPT Γ-point phonons, permittivity and Born charges with their ground state (16 atoms, 48 k-points, further k-points of its own for the field's response): 60 s on 16 vCPUs (AMD EPYC).", "pydefect, finite-size charge corrections, 56 runs: 1 to 3 s each on 4 vCPUs, summing to 2.0 min.", "Its runs, timed or not, include those on the perfect crystal, and the semilocal search for the defect's structures."]}}